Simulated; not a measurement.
{"formula": "RuSbS", "space_group": "P2_1/c", "property": "point defect", "of": {"defect": "Br on S's site"}, "method": {"name": "DD-RSH-CAM supercell at one k-point, with the atoms held where r²SCAN left them after a search in PBEsol, and corrected for its size", "program": "VASP 6.6.1, with our DFT code for the band gap and the permittivities, our DFT code for the step to the valence-band top, and pydefect 0.10.1 for the correction", "known_error": "Seventeen donors' levels were 0.19 eV from measured ones on average, but the six deeper than 0.1 eV were 0.4 off and the worst 1.7. Any check of this hybrid's levels against measurement, here or in the notes, used r²SCAN's step from the supercell's highest filled level to the valence-band top. None was repeated with the hybrid's own step, which is used here. That step is calculated in our DFT code, and is taken to be the same in VASP."}, "notes": ["Charges from +1 to −1 were calculated, in a supercell of 72 atoms whose images lie 11.7 Å apart. There, at one mean-value k-point, away from Γ, VASP relaxed eleven defect structures with PBEsol, and then, with r²SCAN, the best at each charge that the defect held. A relaxation stops, often at its first step in the second functional, once it is predicted to gain under 4 meV more in the first or 8 meV in the second, and that gain is counted. One that runs out of steps may have up to 50 meV left. The size correction (after Kumagai and Oba) uses a static permittivity of 26 to 28 by axis.", "Only the nearest neighbours are listed, so longer bonds may be left out."], "caution": "The crystal's structure or ground state is in some doubt; see the notes after the results.", "values": {"host_band_gap_eV": 1.31, "stable_charges": [1, 0, -1], "transition_levels": [{"charges": "+1/0", "above_valence_band_eV": 0.59, "below_conduction_band_eV": 0.72}, {"charges": "0/-1", "above_valence_band_eV": 0.87, "below_conduction_band_eV": 0.44}]}, "structure": {"cell": {"a": 6.221, "b": 6.158, "c": 6.232, "beta": 111.59}, "sites": [["Ru", "4e", 0.204, 0.0124, 0.1974], ["Sb", "4e", 0.3506, 0.6287, 0.1291], ["S", "4e", 0.1471, 0.1321, 0.8204]], "relaxed_in": "r²SCAN", "starting_structure": "a calculated one from the Materials Project"}, "ground_state": {"method": "r²SCAN", "program": "our DFT code", "energy_above_hull_meV_per_atom": 0, "magnetic_order": "none"}, "notes_on_the_results": {"notes": ["VASP then ran DD-RSH-CAM on three of the defect's structures and on the perfect cell, with the atoms held. Those are the states that were stable in r²SCAN or might become so, and the hybrid hasn't tested any other charge. The valence-band top is the perfect cell's highest level, moved by DD-RSH-CAM's own step from its k-point to the true top, and the gap of 1.3 eV is DD-RSH-CAM's by our DFT code. These values leave out spin–orbit coupling, which hardly changes the ground state's gap. The step from the perfect cell's highest filled level to the valence-band top is 0.21 eV, by two DD-RSH-CAM runs in our DFT code on r²SCAN's structures: the perfect supercell at its one k-point, and the crystal's own cell on a k-mesh. Having only one k-point shifts that level, usually downwards through the exact exchange, and counting the step from it cancels that error. DD-RSH-CAM's share of exact exchange falls from 100% at short range to 6% at long range, which is the inverse of the crystal's electronic permittivity, and is half way between at 0.3 Å. Where a band edge is made of d levels whose shell isn't full, DD-RSH-CAM's gap can be far too wide: by 1 to 3 eV in the monoxides from MnO to NiO (Liu et al., 2020, J. Phys.: Condens. Matter 32, 015502). In our tests it is 0.7 eV too wide in TiO₂, whose shell is empty, and in LiCoO₂, whose cobalt has no moment, it is 6.5 eV where HSE06 gives 4.2.", "As the Fermi level rises through the gap, the defect's charge goes from +1 to 0, then −1. (+1/0) lies 0.59 eV above the valence-band top and 0.72 eV below the conduction-band bottom. (0/−1) lies 0.87 eV above the valence-band top and 0.44 eV below the conduction-band bottom.", "Counting from the valence-band top, the study from r²SCAN's energies, in HSE06's gap of 1.5 eV, has (+1/0) at 0.97 eV; (0/−1) at 1.19 eV. That puts (+1/0) 0.57 eV and (0/−1) 0.35 eV below HSE06's conduction-band bottom.", "At a charge of +1, it has 3 Ru at 2.43 to 2.47 Å and 1 Sb at 2.76 Å, where S had 3 Ru at 2.32 to 2.39 Å and 1 Sb at 2.59 Å. At a charge of 0, with one unpaired electron and 65% of the atoms' spin on two Ru, it has 3 Ru at 2.49 to 2.54 Å and 1 Sb at 2.73 Å, where S had 3 Ru at 2.32 to 2.39 Å and 1 Sb at 2.59 Å. At a charge of −1, it has 3 Ru at 2.52 to 2.60 Å and 1 Sb at 2.72 Å, where S had 3 Ru at 2.32 to 2.39 Å and 1 Sb at 2.59 Å.", "The remaining notes are on the crystal's structure and ground state.", "Without spin–orbit coupling, a narrow gap in r²SCAN of a compound of Sb, Te, Hg or Tl can be too wide as well as too narrow."]}, "run_times": {"this_property": ["Our DFT code, r²SCAN DFPT permittivity and Born charges with their ground state (12 atoms, 5×5×5 k-mesh, further k-points of its own for the field's response): 43 s on 16 vCPUs (AMD EPYC).", "Our DFT code, RPA@r²SCAN dielectric matrix at one q-point with its ground state (12 atoms, 4 k-points, 926 empty bands, 150 eV screening cutoff): 45 s on 16 vCPUs (Intel Xeon).", "Our DFT code, DD-RSH-CAM single point (12 atoms, 72 k-points): 2.2 min on 16 vCPUs (Intel Xeon).", "Our DFT code, DD-RSH-CAM's screened stand-in single point with band energies (12 atoms, 72 k-points, bands at 6 k-points): 3.3 min on 16 vCPUs (Intel Xeon).", "Our DFT code, r²SCAN single point (12 atoms, 40 k-points): 8 s on 4 vCPUs (Intel Xeon).", "Our DFT code, HSE06 single point with band energies (12 atoms, 72 k-points, bands at 6 k-points): 2.6 min on 16 vCPUs (Intel Xeon).", "Our DFT code, r²SCAN single point with band energies (12 atoms, 96 k-points, bands at 4 k-points): 9 s on 4 vCPUs (Intel Xeon).", "Our DFT code, r²SCAN DFPT Γ-point phonons, permittivity and Born charges with their ground state (12 atoms, 5×5×5 k-mesh, further k-points of its own for the field's response): 84 s on 16 vCPUs (AMD EPYC).", "pydefect, finite-size charge corrections, 12 runs: 2 to 3 s each on 4 vCPUs (AMD EPYC), summing to 29 s.", "Our DFT code, DD-RSH-CAM single point of the perfect supercell for the step to the valence-band top (72 atoms, 1 k-point): 72 s on 16 vCPUs (Intel Xeon).", "Our DFT code, DD-RSH-CAM single point with band edges for the step to the valence-band top (12 atoms, 100 k-points): 85 s on 16 vCPUs (Intel Xeon).", "Its runs, timed or not, include those on the perfect crystal, and the semilocal search for the defect's structures."]}}